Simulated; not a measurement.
{"material": "Ni(111) on CaCO₃(10−14) (calcite structure)", "family": "metal films on oxides and halides", "design": {"metal": "Ni(111)", "substrate": "CaCO3(10-14)"}, "interface": "Ni(111) on CaCO₃(10−14) (calcite structure)", "metal_structure": "fcc", "model": "A clean film on a clean face, at 0 K. It is strained to a common cell with at least six of its atoms to a layer, and never to a smaller one or a multiple of that, even where the two lattices match, so it usually meets the face at many different sites. The work of adhesion is the work to part them, or twice the metal's surface energy if that is less. The contact angle follows from it by the Young–Dupré equation.", "method": "r²SCAN+rVV10 with PAW at 450 eV, in the DFT code. The learned potential PET-MAD searched for the face's reconstruction and the film's placing, and DFT relaxed the lowest that it found, with the ceramic's lower half held and the film's outer layers rigid. There is no dipole correction. Each material's crystal and surface energy, and an insulator's band edges, were calculated once beforehand, and aren't among this design's timed runs.", "check_against_measurements": {"summary": "The work of adhesion was compared with published wetting, mostly read at second hand (Harding 1970, Ogino 1973, Li 1992, Gladkikh 2015, and others). Nearly all is of liquid drops, whose works were divided by 0.78, the median ratio of the liquids' measured tensions to the calculated surface energies. On 46 pairs, changes were 0.73 J/m² off, against 0.84 for predicting none, but changes of substrate alone were no better than predicting none, and Fe, Co and Ni on silica came out about 1 J/m² too low. So the least change is supported only for a change of metal. A single contact angle, fitted to all pairs, does better, at 0.60. Pairs that reacted in the laboratory were left out, though some are allowed here, such as Ti on MgO. The angle was not scored, and the height and the barrier are unchecked. Three pairs that were found later, on Y₂O₃ and BaTiO₃, were missed by 0.4 to 0.6 J/m², and leave those figures nearly as they are. Only 16 of the listed crystals were compared, so the rest are unchecked, as are films of Sb, Bi and compounds.", "properties": {"work of adhesion": {"bar": "missed, with an error in a change of 0.73 J/m² where at most 0.45 was allowed, and 73% of signs right where 80% were needed", "least_change_taken_as_resolved": "0.8 J/m²"}}, "failed": {"a work of adhesion's change between two substrates": "an error in a change of 0.68 J/m², against a bar of 0.45 and 0.60 for predicting no change"}}, "warnings": ["The pair was screened for reactions by a potential with no spin, which can miss this metal's."], "work_of_adhesion_J_per_m2": 0.77, "work_to_part_J_per_m2": 0.77, "work_to_part_before_sides_relax_J_per_m2": 1.0, "work_to_part_by_PET_MAD_J_per_m2": 0.58, "given_back_as_sides_relax_J_per_m2": {"film": 0.13, "ceramic": 0.1}, "contact_angle_degrees": 133, "metal_surface_energy_J_per_m2": 2.47, "ceramic_surface_energy_mean_of_both_faces_J_per_m2": 0.64, "first_layer_above_highest_ceramic_atom_angstrom": 2.2, "first_layer_to_nearest_ceramic_atom": {"Ni–O": {"least_angstrom": 2.04, "mean_angstrom": 2.86, "film_atoms": 8, "film_atoms_near_the_least": 2, "near_means_within_angstrom": 0.35}, "Ni–Ca": {"least_angstrom": 3.06, "mean_angstrom": 3.41, "film_atoms": 8, "film_atoms_near_the_least": 3, "near_means_within_angstrom": 0.35}, "Ni–C": {"least_angstrom": 2.96, "mean_angstrom": 3.47, "film_atoms": 8, "film_atoms_near_the_least": 2, "near_means_within_angstrom": 0.35}}, "in_the_top_angstrom_of_a_cell_of_the_bare_face": "4 O, 2 C and 2 Ca", "area_angstrom2": 40.1, "film_principal_strains": [0.0187, -0.0534], "angle_as_laid_between_film_shortest_in_plane_bond_and_face_shortest_repeat_degrees": 0.0, "k_mesh": [5, 3, 1], "electron_barrier_with_HSE06_edges_eV": 3.9, "ceramic_HSE06_gap_on_its_mesh_eV": 7.19, "barrier_range_over_the_middle_atoms_eV": 0.05, "barrier_definition": "The bulk's HSE06 conduction edge, lined up on the electrostatic potential at the slab's middle atoms, less the slab's r²SCAN+rVV10 Fermi level. The range is the span of those atoms' line-ups. That span is between single sites of a thin, relaxed slab, and isn't the mean's error. In 173 test designs the innermost atoms alone moved the mean by at most about 0.25 eV.", "bulk_HSE06_and_r2SCAN_edges_seconds_on_16_CPUs": 52, "crystals": ["CaCO₃ is indexed in R-3c, with a = 4.994 Å, c = 16.799 Å, as DFT relaxed it. It started from the Crystallography Open Database's entry 9000965, which PET-MAD relaxed first."], "structure_relaxed_by_PET_MAD": {"cell_angstrom": [[-2.635, 4.242, 0.0], [-6.827, -4.242, 0.0], [0.0, 0.0, 26.607]], "elements": ["O", "O", "Ca", "C", "C", "O", "Ca", "O", "O", "O", "O", "O", "Ca", "C", "C", "O", "Ca", "O", "O", "O", "O", "O", "Ca", "C", "C", "O", "Ca", "O", "O", "O", "Ni", "Ni", "Ni", "Ni", "Ni", "Ni", "Ni", "Ni", "Ni", "Ni", "Ni", "Ni", "Ni", "Ni", "Ni", "Ni", "Ni", "Ni", "Ni", "Ni", "Ni", "Ni", "Ni", "Ni", "Ni", "Ni", "Ni", "Ni", "Ni", "Ni", "Ni", "Ni"], "positions_angstrom": [[-5.65, 0.371, 5.501], [-1.394, 1.133, 5.5], [-7.685, 1.088, 6.257], [-7.999, -2.065, 6.18], [-4.616, 0.108, 6.18], [-8.759, -1.017, 6.097], [-1.65, -1.008, 6.256], [-4.014, -1.039, 6.095], [-6.969, -2.014, 6.98], [-4.112, 1.007, 6.979], [-1.645, -0.264, 8.45], [-7.016, 0.762, 8.451], [-3.653, 0.67, 9.227], [-4.042, -2.511, 9.227], [-0.628, -0.39, 9.227], [-4.721, -1.419, 9.227], [-7.066, -1.451, 9.227], [-2.585, 2.759, 9.227], [-5.672, 1.604, 10.017], [-7.126, -3.674, 10.017], [-7.158, -0.602, 11.499], [-2.94, 0.235, 11.503], [-6.639, -4.144, 12.268], [-2.768, 1.294, 12.194], [-6.132, -0.914, 12.191], [-3.582, 2.276, 12.122], [-5.888, 2.266, 12.266], [-5.608, -2.076, 12.116], [-1.712, 1.404, 12.943], [-5.57, -0.013, 12.939], [-3.211, 3.903, 15.16], [-7.693, -0.316, 15.149], [-6.637, 1.803, 15.159], [-4.271, 1.815, 15.144], [-4.52, 6.022, 14.896], [-8.98, 1.776, 15.146], [-7.955, 3.933, 14.895], [-5.579, 3.897, 15.148], [-4.36, 4.695, 17.094], [-8.812, 0.443, 17.135], [-7.777, 2.589, 17.084], [-5.397, 2.563, 17.134], [-5.649, 6.781, 17.084], [-10.141, 2.552, 17.091], [-9.075, 4.669, 17.094], [-6.731, 4.678, 17.09], [-5.505, 5.437, 19.106], [-3.14, 5.437, 19.106], [-8.919, 3.316, 19.106], [-6.553, 3.316, 19.106], [-4.188, 3.316, 19.106], [-1.822, 3.316, 19.106], [-7.601, 1.195, 19.106], [-5.236, 1.195, 19.106], [-3.05, 4.023, 21.107], [-7.511, -0.219, 21.107], [-6.463, 1.902, 21.107], [-4.098, 1.902, 21.107], [-4.367, 6.144, 21.107], [-8.829, 1.902, 21.107], [-7.781, 4.023, 21.107], [-5.415, 4.023, 21.107]]}, "structure_relaxed_by_DFT": {"cell_angstrom": [[-2.635, 4.242, 0.0], [-6.827, -4.242, 0.0], [0.0, 0.0, 26.607]], "elements": ["O", "O", "Ca", "C", "C", "O", "Ca", "O", "O", "O", "O", "O", "Ca", "C", "C", "O", "Ca", "O", "O", "O", "O", "O", "Ca", "C", "C", "O", "Ca", "O", "O", "O", "Ni", "Ni", "Ni", "Ni", "Ni", "Ni", "Ni", "Ni", "Ni", "Ni", "Ni", "Ni", "Ni", "Ni", "Ni", "Ni", "Ni", "Ni", "Ni", "Ni", "Ni", "Ni", "Ni", "Ni", "Ni", "Ni", "Ni", "Ni", "Ni", "Ni", "Ni", "Ni"], "positions_angstrom": [[-5.65, 0.371, 5.501], [-1.394, 1.133, 5.5], [-7.685, 1.088, 6.257], [-7.999, -2.065, 6.18], [-4.616, 0.108, 6.18], [-8.759, -1.017, 6.097], [-1.65, -1.008, 6.256], [-4.014, -1.039, 6.095], [-6.969, -2.014, 6.98], [-4.112, 1.007, 6.979], [-1.645, -0.264, 8.45], [-7.016, 0.762, 8.451], [-3.653, 0.67, 9.227], [-4.042, -2.511, 9.227], [-0.628, -0.39, 9.227], [-4.721, -1.419, 9.227], [-7.066, -1.451, 9.227], [-2.585, 2.759, 9.227], [-5.662, 1.605, 10.003], [-7.119, -3.665, 10.003], [-7.172, -0.585, 11.463], [-2.921, 0.213, 11.466], [-6.651, -4.148, 12.234], [-2.757, 1.283, 12.152], [-6.136, -0.901, 12.147], [-3.575, 2.261, 12.054], [-5.898, 2.258, 12.231], [-5.616, -2.067, 12.052], [-1.716, 1.39, 12.919], [-5.579, -0.01, 12.905], [-3.166, 3.933, 15.187], [-7.651, -0.289, 15.19], [-6.59, 1.83, 15.186], [-4.226, 1.838, 15.189], [-4.478, 6.051, 14.916], [-8.939, 1.808, 15.19], [-7.908, 3.956, 14.91], [-5.536, 3.92, 15.191], [-4.341, 4.702, 17.137], [-8.801, 0.447, 17.177], [-7.756, 2.589, 17.134], [-5.385, 2.565, 17.177], [-5.637, 6.794, 17.135], [-10.118, 2.564, 17.125], [-9.058, 4.678, 17.136], [-6.706, 4.688, 17.124], [-5.507, 5.431, 19.164], [-3.141, 5.431, 19.164], [-8.92, 3.31, 19.164], [-6.555, 3.31, 19.164], [-4.189, 3.31, 19.164], [-1.823, 3.31, 19.164], [-7.603, 1.19, 19.164], [-5.237, 1.19, 19.164], [-3.051, 4.017, 21.166], [-7.513, -0.224, 21.166], [-6.465, 1.896, 21.166], [-4.099, 1.896, 21.166], [-4.369, 6.138, 21.166], [-8.831, 1.896, 21.166], [-7.783, 4.017, 21.166], [-5.417, 4.017, 21.166]]}, "run_times": ["search of a film's placings with PET-MAD (62 atoms): 90 s on 16 vCPUs (AMD EPYC).", "r²SCAN+rVV10 relaxation of a slab, 5 runs (30 to 62 atoms): 48 to 229 s each on 16 vCPUs (AMD EPYC).", "r²SCAN+rVV10 levels of a slab (62 atoms): 152 s on 16 vCPUs (Intel Xeon)."]}